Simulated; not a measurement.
{"formula": "BiGaIr2S6", "space_group": "P2_1/m", "property": "band gap", "method": {"name": "HSE06, without phonons or spin–orbit coupling, but for the values that name the coupling", "program": "dft", "known_error": "In our tests on nine compounds of Pd, Pt or Ir without moments, none an oxide, fluoride or chloride, HSE06 missed the measured gap by 0.3 eV on average, either way."}, "notes": ["In our tests on eight semiconductors of Ru or Ir, HSE06's gaps were 0.3 eV wider than measured on average, and r²SCAN's were the nearer in six.", "HSE06's band edges were sought on its k-mesh, at points where the ground state's bands lie at or near their edges, and where its own levels pointed to a narrower gap. So a place that symmetry doesn't fix is usually taken from those bands, and is only rough.", "The change that spin–orbit coupling makes to the gap is from HSE06 made self-consistent with it.", "Coordinates of k are in the reciprocal axes of the conventional cell."], "structure": {"cell": {"a": 10.56, "b": 3.683, "c": 11.565, "beta": 116.24}, "sites": [["Bi", "2e", 0.0995, 0.25, 0.372], ["Ga", "2e", 0.6623, 0.25, 0.9211], ["Ir", "2e", 0.2516, 0.25, 0.7526], ["Ir", "2e", 0.4572, 0.25, 0.3532], ["S", "2e", 0.0499, 0.25, 0.7963], ["S", "2e", 0.2537, 0.25, 0.1446], ["S", "2e", 0.4587, 0.25, 0.7228], ["S", "2e", 0.6322, 0.25, 0.5699], ["S", "2e", 0.6399, 0.25, 0.107], ["S", "2e", 0.8554, 0.25, 0.3917]], "relaxed_in": "r²SCAN", "starting_structure": "a calculated one from the Open Quantum Materials Database"}, "values": {"band_gap_eV": 1.64, "gap_type": "indirect", "valence_top_at": "zone-boundary point k = (0.5, 0, 0)", "conduction_bottom_at": "near k = (0, 0.29, 0)", "least_direct_gap_eV": 1.98, "least_direct_gap_at": "near k = (0.33, 0, −0.5)", "band_gap_with_spin_orbit_eV": 1.52, "least_direct_gap_with_spin_orbit_eV": 1.64}, "ground_state": {"method": "r²SCAN", "program": "dft", "energy_above_hull_meV_per_atom": 28, "band_gap_eV": 0.97, "band_gap_with_spin_orbit_eV": 0.9, "magnetic_order": "none"}, "run_times": {"this_property": ["HSE06 single point with band energies (20 atoms, 48 k-points, bands at 6 k-points): 45 s on 32 vCPUs (AMD EPYC).", "HSE06 single point with band energies (20 atoms, 15 k-points, bands at 3 k-points): 39 s on 16 vCPUs (AMD EPYC).", "HSE06+SOC single point with band energies (20 atoms, 15 k-points, bands at 3 k-points): 2.9 min on 32 vCPUs (AMD EPYC).", "Together these used 2.1 vCPU-hours."]}}